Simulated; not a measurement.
{"formula": "ZrO2", "space_group": "Fm-3m", "property": "relaxed structure and ground state", "method": {"name": "RPBE", "program": "dft", "in_general": "The crystal is relaxed with density functional theory in a plane-wave PAW code, using RPBE, a GGA functional, with spin. DFT starts from a learned potential's guess (PET-MAD or PET-OMat) where that lies near the starting structure, and from the starting structure too where the guess goes far. A few collinear magnetic orders are tried wherever a moment survives, and the relaxation keeps the starting symmetry unless such an order lowers it. All this is at 0 K, for perfectly ordered crystals, without zero-point energy, spin–orbit coupling, a Hubbard U or long-range dispersion forces.", "caveats": ["Pure ZrO₂ is cubic only when very hot. Cubic crystals measured at room temperature usually hold Y or Ca, with O vacancies. This is the pure oxide."]}, "values": {"volume_Å3_per_atom": 11.38, "density_g_per_cm3": 5.99, "formation_energy_eV_per_atom": -3.138, "band_gap_eV": 3.31, "least_direct_gap_eV": 3.75, "magnetic_order": "none"}, "structure": {"cell": {"a": 5.15}, "sites": [["Zr", "4a", 0, 0, 0], ["O", "8c", 0.25, 0.25, 0.25]], "relaxed_in": "RPBE", "starting_structure": "a measured one from the Crystallography Open Database", "before_relaxation": {"space_group": "Fm-3m", "cell": {"a": 5.09}, "sites": [["Zr", "4a", 0, 0, 0], ["O", "8c", 0.25, 0.25, 0.25]]}}, "measured": ["Measured at an unlisted temperature: a = 5.090 Å (Katz, Journal of the American Ceramic Society 54, 531, 1971; COD 1521753). The relaxed volume is 3.6% larger."], "notes_on_the_results": {"notes": ["Relaxed ZrO₂: space group Fm-3m, 3 atoms in the primitive cell, 11.38 Å³ per atom, 5.99 g/cm³", "Neighbours: Zr has 8 O at 2.23 Å [ZrO₈ cube]. O has 4 Zr at 2.23 Å. The shortest Zr–Zr distance is 3.64 Å.", "Formation energy: −3.138 eV per atom, from hcp Zr (space group P6_3/mmc) and O₂ molecules.", "Magnetism: no moments survive from a start with parallel spins.", "Band gap (RPBE): 3.31 eV, indirect, from X to Γ. The least direct gap is 3.75 eV, at X."]}, "run_times": {"this_calculation": ["RPBE single point, 2 runs (3 atoms): 1 s (7×7×7 k-mesh, spin-polarised) and 1 s (10×10×10 k-mesh) on 4 vCPUs (Intel Xeon).", "RPBE relaxation (3 atoms, 7×7×7 k-mesh, 5 steps): 2 s on 4 vCPUs (Intel Xeon).", "RPBE single point with band energies, 2 runs (3 atoms, 7×7×7 k-mesh): 1 s (bands at 13 k-points) and 3 s (bands at 68 k-points) on 4 vCPUs (Intel Xeon).", "Together these used 32 vCPU-seconds."]}}